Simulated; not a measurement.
{"formula": "SrAu3Ga2", "space_group": "C2/m", "property": "orbital make-up of the electronic states", "method": {"name": "r²SCAN, with Löwdin's projections of the states", "program": "our DFT code", "known_error": "In our tests on 61 crystals, our DFT code and VASP agreed within 0.05 eV on a centre and 1 point on a share nine times in ten, but another choice of orbitals often changes a share by 10 to 60% of itself, and typically moves a centre by 0.1 eV, or by 0.3 for an early metal's d and 0.7 for a metal's p."}, "notes": ["Our DFT code projects the states on free atoms' orbitals, made orthogonal by Löwdin's method, and our own script averages over energy, so counts and shares are approximate.", "A shell's centre is the mean energy of the middle 80% of its filled states, over all its element's atoms, and its marks are the means around their 10% and 90% points. Its count includes its share of the bonds, so a formally empty shell has one too.", "Energies are from the Fermi level, and states are counted down to −12 eV, or −17 for Ga 4s and Ga 4p. A shell may have gaps between its marks, so its centre is a mean and needn't be a level. Weight in a distant band can pull a mark far out, and the centre too.", "Densities of states are of both spins, and are converged to about 5%, except beside narrow peaks and in dips. Those at the Fermi level are averaged over about 0.1 eV, so beside a steep edge they take in its tail.", "The rest of the states lies in shells that aren't named, such as most elements' outer s, or in no orbital, as between the atoms. Most metals' empty p shells aren't projected on, so their neighbours' counts and shares take in part of that weight.", "The empty d shell of Sr is projected on for the shares, and not for the counts.", "The d shell of Sr is wide enough to take in part of the neighbours' states, so its weight at the Fermi level can be too high.", "These states are calculated without spin–orbit coupling, which would split Au 5d."], "caution": "The crystal's structure or ground state is in some doubt; see the notes after the results.", "structure": {"cell": {"a": 17.197, "b": 4.348, "c": 10.474, "beta": 107.58}, "sites": [["Sr", "2a", 0, 0, 0], ["Sr", "4i", 0.1519, 0, 0.6963], ["Au", "2d", 0, 0.5, 0.5], ["Au", "4i", 0.0485, 0, 0.3284], ["Au", "4i", 0.2223, 0, 0.3819], ["Au", "4i", 0.3376, 0, 0.0492], ["Au", "4i", 0.3711, 0, 0.8063], ["Ga", "4i", 0.2067, 0, 0.1209], ["Ga", "4i", 0.3614, 0, 0.5516], ["Ga", "4i", 0.4744, 0, 0.2348]], "relaxed_in": "r²SCAN", "starting_structure": "a calculated one from the Alexandria database"}, "values": {"filled_shells": {"Au 5d": {"electrons_per_atom": 9.6, "centre_eV": -4.83, "lower_mark_eV": -6.2, "upper_mark_eV": -3.5}, "Ga 4s": {"electrons_per_atom": 1.5, "centre_eV": -6.4, "lower_mark_eV": -9.3, "upper_mark_eV": -1.5}, "Ga 4p": {"electrons_per_atom": 2.6, "centre_eV": -3.17, "lower_mark_eV": -6.8, "upper_mark_eV": -0.4}}, "states_at_the_fermi_level_per_eV_per_atom": 0.35, "mean_states_per_eV_per_atom_in_ranges_from_the_fermi_level": {"−1.5 to 0 eV": 0.36, "−0.3 to 0 eV": 0.36, "0 to 0.3 eV": 0.36, "0 to 1.5 eV": 0.32}, "shares_at_the_fermi_level_percent": {"Ga 4p": 51, "Sr 4d": 17, "Au 5d": 13, "Ga 4s": 6, "the rest": 14}, "states_at_the_fermi_level_per_eV_per_atom_of_its_element": {"Sr 4d": 0.35, "Au 5d": 0.091, "Ga 4s": 0.06, "Ga 4p": 0.53}}, "ground_state": {"method": "r²SCAN", "program": "our DFT code", "energy_above_hull_meV_per_atom": 27, "magnetic_order": "none"}, "notes_on_the_results": {"notes": ["Within 1.5 eV of the Fermi level the density of states, per eV and atom and averaged over about 0.1 eV, is highest (0.48) at −0.45 eV. It stays above half of that from −2.78 to +1.18 eV, which reaches beyond those 1.5 eV. Within 1.5 eV of the Fermi level it is lowest (0.23) at +1.25 eV.", "The remaining notes are on the crystal's structure and ground state.", "Another structure of this formula, one built by analogy with a form of SrAu₃Al₂, in space group Pnma, lies 12 meV per atom below the crystal."]}, "run_times": {"this_property": ["Our DFT code, r²SCAN single point with density of states, 2 runs (18 atoms, 324 k-points, 1,792-point k-mesh for the density of states): 4.6 to 5.4 min each on 16 vCPUs (Intel Xeon).", "Of these, the runs added for the analysis of the shells (methods run: r²SCAN) used 87 vCPU-minutes.", "Of these, the runs added for the analysis of the Fermi level (methods run: r²SCAN) used 74 vCPU-minutes.", "A calculation may also rest on runs that weren't added for it."]}}